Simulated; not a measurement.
{"formula": "YAc3O6", "space_group": "R-3", "property": "Bader charges", "method": {"name": "r²SCAN, with Bader's analysis of the density", "program": "our DFT code", "known_error": "In our tests on over 100 crystals, our DFT code's and VASP's mean charges of an element differed by 0.01 e in the median, and by about 0.3 e at most, in perchlorates, where our DFT code's match a calculation with all the electrons."}, "notes": ["A Bader charge is not an oxidation state: in a salt it's usually smaller, and in an alloy it also counts how the atoms share the space.", "Our own script averages the atoms' charges, and gives any maximum of the density on a bond between two like atoms of a non-metal or metalloid to those atoms.", "The values leave out spin–orbit coupling.", "The remaining notes are on the crystal's structure and ground state.", "The gap in r²SCAN is typically 20 to 30% too narrow, by our tests."], "caution": "The crystal's structure or ground state is in some doubt; see the notes after the results.", "values": {"mean_charges_e": {"Y": 2.21, "Ac": 2.22, "O": -1.48}, "mean_basin_volumes_Å3": {"Y": 12.9, "Ac": 23.6, "O": 17.8}}, "structure": {"cell": {"a": 10.468, "c": 12.052}, "sites": [["Y", "3a", 0, 0, 0], ["Y", "3b", 0, 0, 0.5], ["Ac", "18f", 0.0392, 0.2663, 0.207], ["O", "18f", 0.0267, 0.1821, 0.8812], ["O", "18f", 0.0309, 0.2081, 0.4069]], "relaxed_in": "r²SCAN", "starting_structure": "a calculated one from the Alexandria database"}, "ground_state": {"method": "r²SCAN", "program": "our DFT code", "energy_above_hull_meV_per_atom": 23, "magnetic_order": "none"}, "notes_on_the_results": {"notes": ["The remaining notes are on the crystal's structure and ground state.", "Learned potentials relaxed some other structures of this formula and put them higher, and DFT didn't calculate them, so one may still be lower."]}, "run_times": {"this_property": ["Our DFT code, r²SCAN single point with Bader charges (20 atoms, 108 k-points): 16 s on 16 vCPUs (Intel Xeon)."]}}